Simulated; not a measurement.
{"formula": "Zr2PdAl2", "space_group": "P4/mbm", "property": "relaxed structure and formation energy", "method": {"name": "r²SCAN", "program": "dft", "known_error": "On alloys and other crystals with few anions or none in our tests, it missed measured formation enthalpies by 0.05 eV per atom and volumes by 1.5% on average. Its competing phases and elements may have used any of our builds. Put on one zero, their energies agreed within 0.13 meV per atom in nine of ten, but about one magnetic run in fifty ended in another state."}, "notes": ["A learned potential took the relaxation's first steps, and DFT finished it. No distortion of lower symmetry was looked for, except any that an order of spins or orbitals brings, so the crystal may be unstable against one.", "The hull is built from a list of measured and predicted phases of these elements, in the same method. Most of those were relaxed by a learned potential and then loosely by DFT, which in a few left the potential's cell as it was.", "In our tests the cohesive energies of 22 transition metals missed by 0.4 eV per atom on average, and a compound carries its elements' errors in proportion.", "The states at the Fermi level are averaged over about 0.1 eV.", "The formation energy is relative to ω-Zr (lower in r²SCAN than its usual form), fcc Pd (ferromagnetic in r²SCAN, unlike the real metal; the moments lower that metal by about 10 meV per Pd atom) and fcc Al.", "Our list of phases has no other structure of this formula, so none was compared."], "caution": "Some of these results are doubtful; see the notes after them.", "structure": {"cell": {"a": 6.49, "c": 4.381}, "sites": [["Zr", "4g", 0.1681, 0.6681, 0], ["Pd", "2b", 0, 0, 0.5], ["Al", "4h", 0.3595, 0.8595, 0.5]], "relaxed_in": "r²SCAN", "before_relaxation": {"source": "a calculated one from the Alexandria database", "space_group": "P4/mbm", "cell": {"a": 6.54, "c": 4.365}, "sites": [["Zr", "4g", 0.168, 0.668, 0], ["Pd", "2b", 0, 0, 0.5], ["Al", "4h", 0.3599, 0.8599, 0.5]]}}, "values": {"formation_energy_eV_per_atom": -0.667, "energy_above_hull_meV_per_atom": 43, "cohesive_energy_eV_per_atom": 5.2, "band_gap_eV": 0.0, "states_at_fermi_level_per_eV_per_atom": 0.33, "unenhanced_sommerfeld_coefficient_mJ_per_K2_per_mol_of_atoms": 0.78, "density_g_per_cm3": 6.17, "volume_Å3_per_atom": 18.45, "magnetic_order": "none", "dimensions_of_bonding": 3, "is_polar": false, "nearest_neighbours_Å": {"Pd–Al": 2.5, "Zr–Al": 2.81}, "neighbours": {"Zr": "6 Al (2 at 2.81 and 4 at 2.97 Å), 5 Zr (1 at 3.09 and 4 at 3.41 Å) and 4 Pd at 3.26 Å", "Pd": "4 Al at 2.50 Å and 8 Zr at 3.26 Å [cuboctahedron]", "Al": "2 Pd at 2.50 Å, 1 Al at 2.58 Å and 6 Zr (2 at 2.81 and 4 at 2.97 Å)"}, "lowest_mixture_of_other_formulas": [{"formula": "ZrPdAl", "space_group": "P-62c", "share_of_atoms": 0.48, "formation_energy_eV_per_atom": -0.801, "structure_is_by_analogy": true}, {"formula": "Zr4Al3", "space_group": "P6/mmm", "share_of_atoms": 0.28, "formation_energy_eV_per_atom": -0.512, "structure_is_from": "the Materials Project"}, {"formula": "Zr2PdAl3", "space_group": "P6_3/mmc", "share_of_atoms": 0.24, "formation_energy_eV_per_atom": -0.757, "structure_is_by_analogy": true}], "energy_above_that_mixture_meV_per_atom": 43}, "notes_on_the_results": {"notes": ["In a separate calculation of its elastic constants at 0 K, a strain lowered the structure's energy, so it came out mechanically unstable. These values are for it undistorted.", "No lower state came from starting with parallel spins."]}, "run_times": {"relaxation_and_ground_state": ["The learned potential PET-MAD, first guess at the structure, which DFT may not use (10 atoms): 12 s on 4 vCPUs (Intel Xeon).", "r²SCAN single point, 5 runs (10 atoms): from 7 s (180 k-points, light settings) to 14 s (504 k-points) on 4 vCPUs, summing to 56 s.", "r²SCAN relaxation (10 atoms, 192 k-points, 5 steps): 10 s on 4 vCPUs (Intel Xeon).", "r²SCAN single point with band energies (10 atoms, 216 k-points, bands at 138 k-points): 8 s on 16 vCPUs (AMD EPYC).", "Together these used 7.3 vCPU-minutes."]}}